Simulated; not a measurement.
{"formula": "Ba2Ti4O9F2", "space_group": "C2/m", "property": "point defect", "of": {"defect": "Ho on Ba's site"}, "method": {"name": "HSE06 supercell at one k-point, with the atoms held where r²SCAN left them after a search in PBEsol, and corrected for its size, with the 4f electrons of Ho held in the core, as many as Ho³⁺ has", "program": "VASP 6.6.1, with our DFT code for the band gap and the permittivities, and pydefect 0.10.1 for the correction", "known_error": "This sort of defect wasn't checked systematically, but donors' levels deeper than 0.1 eV were 0.3 eV from measured ones on average, and anion vacancies' 0.5 eV; any level at which the 4f shell of Ho gains or loses an electron is missing, and so is any charge that needs one."}, "notes": ["Charges from +1 to −1 were calculated, in a supercell of 85 atoms whose images lie 10.4 Å apart. There, at one mean-value k-point, away from Γ, VASP relaxed ten defect structures with PBEsol, and then, with r²SCAN, the best at each charge that the defect held. A relaxation stops, often at its first step in the second functional, once it is predicted to gain under 4 meV more in the first or 8 meV in the second, and that gain is counted. One that runs out of steps may have up to 50 meV left. The size correction (after Kumagai and Oba) uses a static permittivity of 23 to 61 by axis.", "Only the nearest neighbours are listed, so longer bonds may be left out.", "In such a compound of Ti, HSE06's gap may be too wide as well as too narrow, and the levels' depths err with it.", "The remaining notes are on the crystal's structure and ground state.", "The gap in r²SCAN is typically 20 to 30% too narrow, by our tests."], "caution": "Some of these results are doubtful; see the notes after them.", "values": {"host_band_gap_eV": 4.11, "stable_charges": [1, 0], "further_charges_may_be_stable": true, "transition_levels": [{"charges": "+1/0", "above_valence_band_eV": null, "below_conduction_band_eV": null}]}, "structure": {"cell": {"a": 14.779, "b": 3.906, "c": 10.372, "beta": 133.64}, "sites": [["Ba", "4i", 0.4267, 0, 0.1461], ["Ti", "4i", 0.1182, 0, 0.5467], ["Ti", "4i", 0.1665, 0, 0.2333], ["O", "2a", 0, 0, 0], ["O", "4i", 0.0618, 0, 0.6602], ["O", "4i", 0.1194, 0, 0.35], ["O", "4i", 0.3045, 0, 0.7565], ["O", "4i", 0.3536, 0, 0.4359], ["F", "4i", 0.2154, 0, 0.0759]], "relaxed_in": "r²SCAN", "starting_structure": "a guess, made by putting other elements into another crystal's structure, and relaxing or resizing it with learned potentials"}, "ground_state": {"method": "r²SCAN", "program": "our DFT code", "energy_above_hull_meV_per_atom": 2, "magnetic_order": "none"}, "notes_on_the_results": {"notes": ["VASP then ran HSE06 on three of the defect's structures and on the perfect cell, with the atoms held. Those are the states that were stable in r²SCAN or might become so, and the hybrid hasn't tested any other charge. The valence-band top is the perfect cell's highest level, moved by r²SCAN's step from its k-point to the true top, and the gap of 4.1 eV is HSE06's by our DFT code.", "A carrier is widely spread in the hybrid. In so small a cell its exchange with itself and the size correction then make its level too deep, so that isn't settled.", "As the Fermi level rises through the gap, the defect's charge goes from +1 to 0. (+1/0) isn't settled, and came out 3.81 eV above the valence-band top and 0.30 eV below the conduction-band bottom. No negative state was found to be stable in the gap (but no starting structure put a second electron into the first one's distortion).", "Counting from the valence-band top, the study from r²SCAN's energies, in the same gap, has (+1/0) at 3.75 eV. That study's energy at a charge of 0 isn't plain r²SCAN's, whose self-interaction tends to spread a carrier. The trapped electron's energy is taken from its orbital, as calculated in the same structure without that carrier. Not all of that study's levels are settled.", "At a charge of +1, it has 3 F at 2.25 to 2.30 Å and 5 O at 2.26 to 2.85 Å, where Ba had 3 F at 2.62 to 2.67 Å and 8 O at 2.72 to 3.15 Å (of which 3 O are now 3.59 to 3.64 Å away), and lies 0.5 Å off the site. At a charge of 0, with one unpaired electron and 52% of the atoms' spin on one Ti, it has 5 O at 2.24 to 2.77 Å and 3 F at 2.27 to 2.31 Å, where Ba had 3 F at 2.62 to 2.67 Å and 8 O at 2.72 to 3.15 Å (of which 3 O are now 3.61 to 3.68 Å away), and lies 0.5 Å off the site.", "At a charge of 0 a carrier has a wide orbital, which in so small a cell gains up to 0.12 eV too much by exchange with itself, so it may be bound that much less. With self-interaction taken out, the study in r²SCAN traps an electron 0.37 eV from the conduction-band bottom, at a charge of 0. Methods can differ by half an eV or more on such a carrier, even on one structure.", "The 4f electrons of Ho are held in the core, so any band edge, level or trapping that they would bring is left out. At a charge of −1 the extra electrons spread widely from each of the search's usual starting structures that settled in PBEsol, whose conduction band lies too low. A DX centre isn't ruled out."]}, "run_times": {"this_property": ["Our DFT code, r²SCAN single point (17 atoms, 48 k-points): 12 s on 4 vCPUs (Intel Xeon).", "Our DFT code, HSE06 single point with band energies (17 atoms, 60 k-points, bands at 6 k-points): 3.1 min on 16 vCPUs (Intel Xeon).", "Our DFT code, r²SCAN single point with band energies (17 atoms, 81 k-points, bands at 4 k-points): 19 s on 4 vCPUs (AMD EPYC).", "Our DFT code, r²SCAN DFPT Γ-point phonons, permittivity and Born charges with their ground state (17 atoms, 48 k-points, further k-points of its own for the field's response): 38 s on 16 vCPUs (Intel Xeon).", "pydefect, finite-size charge corrections, 18 runs: 2 to 5 s each on 4 vCPUs, summing to 56 s.", "Its runs, timed or not, include those on the perfect crystal, and the semilocal search for the defect's structures."]}}